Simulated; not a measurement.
{"fragment": "cyclo[SiSiSi]", "formula": "Si3", "face": "Ru(0001)", "about": "Part of a survey of atoms and small clusters of C, B, Si and P, some with N or O, which a precursor or co-reactant might leave in the thermal atomic layer deposition of Ru on itself. The slab was cut from the crystal at rev-vdW-DF2's lattice (a = 2.711, c = 4.276 Å), and is 6.4 Å thick, with its lowest 50% of atoms held. In rev-vdW-DF2's tests of this slab with Cl, CO and an adatom, a finer k-mesh than the energies' moved an energy of adsorption by up to 0.01 eV (0.5%), a wider cell (where the site was the same) by 0.01 eV (0.6%), and more held layers by 0.07 eV (3.3%), where the percentages are of those energies' mean size.", "method": "Plane-wave PAW DFT. rev-vdW-DF2 made the structures and vibrations, from starts that learned potentials proposed, and r²SCAN+rVV10, optB88-vdW and RPBE are single points on those structures. optB88-vdW is close kin to rev-vdW-DF2, so their agreement shows little, and RPBE has no dispersion, so it binds large fragments too weakly. A star marks what is adsorbed. Each fragment is alone in its cell on a clean face, where a film that grows is crowded and rough. Energies are electronic, with no zero-point energy unless they say so. The slab is Ru64, with its lowest 32 atoms held, in a cell of 1.02 nm² by 22.5 Å, with a dipole correction. Its k-mesh is 2×2 shifted for structures and 3×3 shifted for energies, which are extrapolated from a Gaussian smearing of 0.2 eV. Each energy had a search for lower electronic states. rev-vdW-DF2's also tested for a magnet, and the other methods have spin only where it found one. Free molecules and solids were relaxed in rev-vdW-DF2 too, in cells and meshes of their own, and each method has one cutoff for them and the slab. Atoms count as bonded within 1.22 times the sum of their covalent radii plus 0.1 Å, and hollows of different stacking aren't told apart. Wavenumbers are with the slab held still, so by the reduced mass the stretch of a bond to one of its atoms is too low, by up to about half where that atom is much the lighter.", "search": "The learned potential PET-MAD relaxed 112 starts, which were made by docking it at random sites. It then tried 64 changes to the lowest. Another learned potential relaxed 144 more starts. DFT relaxed 2 of the proposed structures.", "known_errors": ["Against 9 binding energies of H, O and small molecules on Ru, Rh and Ir, derived from measurements, the mean absolute error was 0.33 eV (29% of the mean size) in rev-vdW-DF2, 0.49 (43%) in r²SCAN+rVV10, 0.33 (29%) in optB88-vdW and 0.29 (25%) in RPBE. In rev-vdW-DF2, all of them were too strong. RPBE's error is mostly that of NH₃ and two alkanes, which it binds too weakly or not at all. In rev-vdW-DF2, 7 differences between them of over 0.2 eV (0.61 on average) were 25% off, and 100% had the right sign. So rev-vdW-DF2 missed our pass mark (0.2 eV and 25%, with differences under 50% off and 85% right in sign). Trends between faces are barely tested. No measured case had a halogen, a precursor or a large ligand, or was on Mo or a compound.", "No measured case had B, Si, P, a bare cluster or a C–C scission, and the error in an energy of formation grows with each atom.", "A random 75 early fragments were searched again, about three times as hard and from another seed. In rev-vdW-DF2 that found a state over 0.1 eV lower (3% of a mean formation energy) in 6 of them, by at most 0.8 eV. The larger ones among them had had about 50 to 65 starts on PET-MAD, where later ones have 112."], "first_starts_that_became_something_else_on_PET-MAD": {"SiSiSi*": 2, "Si2* + Si*": 1, "3 Si*": 1}, "formation_energy_eV": {"reaction": "3 SiH4(g) → cyclo[SiSiSi]* + 6 H2(g)", "rev-vdW-DF2": -3.75, "r²SCAN+rVV10": -3.84, "optB88-vdW": -3.3, "RPBE": -2.75, "range": "1.09 eV, 32% of their mean size (0.54 eV without RPBE)", "signs": "agree"}, "formation_energy_per_atom_eV": {"rev-vdW-DF2": -1.25, "r²SCAN+rVV10": -1.28, "optB88-vdW": -1.1, "RPBE": -0.92}, "in_rev-vdW-DF2": {"bonded": "Si to 3 Ru (×3)", "bonds_to_the_slab_Å": {"Si1–Ru(s)": [2.43, 2.43, 2.43], "Si2–Ru(s)": [2.43, 2.44, 2.44], "Si3–Ru(s)": [2.43, 2.43, 2.43]}, "own_bonds_Å": {"Si1–Si2": 2.67, "Si1–Si3": 2.67, "Si2–Si3": 2.67}, "bader_charge_e": 0.97, "bader_charges_e": {"Si1": 0.32, "Si2": 0.32, "Si3": 0.32}, "work_function_eV": {"clean": 5.3, "with_it": 5.15}, "d_band_centre_of_the_bonded_atoms_when_clean_eV": -1.46, "largest_move_of_a_slab_atom_Å": 0.09, "wavenumbers_cm-1": "168 170 171 204 205 252 279 280 297", "poses_and_their_eV_above_it_on_the_structures_mesh": [["Si to 3 Ru (×3)", 0.0], ["Si to 3 Ru (×3)", 0.15]], "structure_Å": "Si1 0.00 0.00 1.88; Si2 1.33 -2.31 1.88; Si3 -1.33 -2.31 1.88; Ru(s) -1.39 -0.73 0.03; Ru(s) 0.00 1.64 0.08; Ru(s) 1.40 -0.73 0.03; Ru(s) 0.00 -3.15 0.03; Ru(s) 2.75 -3.13 0.08; Ru(s) -2.75 -3.13 0.08"}, "doubts": ["Some of these results are doubtful; see the notes after them."], "notes_on_the_results": {"doubts": ["It has Si and Si 2.67 Å apart, well beyond a single bond, so they're neighbours with at most a weak bond, and parting them may be no more than a hop."]}, "run_times": ["a search for a fragment's poses with the learned potential PET-MAD (67 atoms): 342 s on 16 vCPUs (Intel Xeon).", "relaxations with a learned potential, and not DFT (67 atoms): 16 s on one shared H100.", "rev-vdW-DF2 relaxation of a slab, 3 runs (64 to 67 atoms): 29 to 75 s each on 16 vCPUs (AMD EPYC, Intel Xeon).", "rev-vdW-DF2 single point on a slab, with a search for lower electronic states, 3 runs (64 to 67 atoms): 16 to 331 s each on 16 vCPUs (AMD EPYC, Intel Xeon).", "r²SCAN+rVV10 single point on a slab, with a search for lower electronic states, 2 runs (64 to 67 atoms): 130 to 182 s each on 16 vCPUs (AMD EPYC, Intel Xeon).", "optB88-vdW single point on a slab, with a search for lower electronic states, 2 runs (64 to 67 atoms): 32 to 43 s each on 16 vCPUs (AMD EPYC).", "RPBE single point on a slab, with a search for lower electronic states, 2 runs (64 to 67 atoms): 24 to 31 s each on 16 vCPUs (AMD EPYC).", "rev-vdW-DF2 force constants of an adsorbate by finite differences in the DFT code (67 atoms): 153 s on 16 vCPUs (AMD EPYC)."]}